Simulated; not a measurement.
{"series": "Monolayers with a vacancy on the site of an atom", "what_changes": "the host", "about": "These values are gathered from the members' own records, and the series may have further members that aren't given here. A pair of members is compared in the methods that have both. The methods disagree on it if two put it in opposite orders, each by more than any stated margin, and it's otherwise too close to tell if one is within that margin. Signs are counted likewise. A percentage is null where the mean size is within the margin. Agreement between methods doesn't show that they're right.", "quantities": [{"quantity": "the neutral defect's formation energy, with every element from its own phase, in eV", "methods_and_checks": ["Plane-wave DFT, of single defects or pairs in free-standing monolayers, in cells of 72 to 252 sites at Γ, with no spin–orbit coupling. Each charge's lowest shape and spin was searched for, and charged cells are corrected to a lone defect. HSE06, r²SCAN+rVV10 and rev-vdW-DF2 are relaxed on their own lattices. The screened hybrid, whose exact exchange follows the sheet's screening, is a single point on HSE06's structure. X_Y is X on a site of Y, v a vacancy, ad an adatom and i an interstitial. The levels missed their lab check, by about 15% of the gap against 12 that were measured on substrates, and ordered those no better than chance. HSE06's type of doping was right in 24 of 26 cases. No formation energy was checked against a measurement."], "members": [{"member": "v_P in phosphorene", "HSE06": 1.81, "r²SCAN+rVV10": 1.72, "rev-vdW-DF2": 1.56}, {"member": "v_As in arsenene", "note": "The defect overlaps its images, so this value depends on the cell's size. In r²SCAN+rVV10 it moves by +0.25 eV from Γ to the zone's boundary.", "HSE06": 2.17, "r²SCAN+rVV10": 2.01, "rev-vdW-DF2": 1.78}, {"member": "v_Sb in antimonene", "note": "The defect overlaps its images, so this value depends on the cell's size. In r²SCAN+rVV10 it moves by +0.15 eV from Γ to the zone's boundary.", "HSE06": 1.76, "r²SCAN+rVV10": 1.59, "rev-vdW-DF2": 1.43}], "agreement": {"margin": 0.1, "all methods": {"on_each_member's_sign": {"agree": 3, "disagree": 0}, "on_each_pair's_order": {"agree": 2, "disagree": 0, "too_close_to_tell": 1}}, "r²SCAN+rVV10 against HSE06": {"on_each_member's_sign": {"agree": 3, "disagree": 0}, "on_each_pair's_order": {"agree": 2, "disagree": 0, "too_close_to_tell": 1}, "mean_difference": -0.14, "mean_absolute_difference_as_percent_of_the_mean_size": 7.3, "mean_absolute_difference_in_changes_between_members_as_percent_of_their_mean_size": 19.5}, "rev-vdW-DF2 against HSE06": {"on_each_member's_sign": {"agree": 3, "disagree": 0}, "on_each_pair's_order": {"agree": 2, "disagree": 0, "too_close_to_tell": 1}, "mean_difference": -0.323, "mean_absolute_difference_as_percent_of_the_mean_size": 16.9, "mean_absolute_difference_in_changes_between_members_as_percent_of_their_mean_size": 34.1}}}, {"quantity": "the (+1/0) level, in eV above the middle of each method's own gap", "methods_and_checks": ["Plane-wave DFT, of single defects or pairs in free-standing monolayers, in cells of 72 to 252 sites at Γ, with no spin–orbit coupling. Each charge's lowest shape and spin was searched for, and charged cells are corrected to a lone defect. HSE06, r²SCAN+rVV10 and rev-vdW-DF2 are relaxed on their own lattices. The screened hybrid, whose exact exchange follows the sheet's screening, is a single point on HSE06's structure. X_Y is X on a site of Y, v a vacancy, ad an adatom and i an interstitial. The levels missed their lab check, by about 15% of the gap against 12 that were measured on substrates, and ordered those no better than chance. HSE06's type of doping was right in 24 of 26 cases. No formation energy was checked against a measurement."], "members": [{"member": "v_P in phosphorene", "note": "HSE06's gap is 1.60 eV. The defect overlaps its images, so this value depends on the cell's size. In r²SCAN+rVV10 it moves by -0.30 eV from Γ to the zone's boundary. At the charge +1, r²SCAN+rVV10 has another shape or spin than HSE06, and rev-vdW-DF2 starts from that. At the charge +1 the carrier is lower when spread over the cell in r²SCAN+rVV10, where a higher state that holds it is counted.", "HSE06": -1.01, "screened hybrid": -1.06, "r²SCAN+rVV10": -0.94, "rev-vdW-DF2": -0.72}, {"member": "v_As in arsenene", "note": "HSE06's gap is 2.27 eV. The defect overlaps its images, so this value depends on the cell's size. In r²SCAN+rVV10 it moves by -0.22 eV from Γ to the zone's boundary.", "HSE06": -0.97, "screened hybrid": -1.03, "r²SCAN+rVV10": -0.89, "rev-vdW-DF2": -0.68}, {"member": "v_Sb in antimonene", "note": "HSE06's gap is 1.80 eV. The defect overlaps its images, so this value depends on the cell's size. In r²SCAN+rVV10 it moves by -0.23 eV from Γ to the zone's boundary.", "HSE06": -0.84, "screened hybrid": -0.9, "r²SCAN+rVV10": -0.78, "rev-vdW-DF2": -0.59}], "agreement": {"margin": 0.1, "all methods": {"on_each_member's_sign": {"agree": 3, "disagree": 0}, "on_each_pair's_order": {"agree": 1, "disagree": 0, "too_close_to_tell": 2}}, "screened hybrid against HSE06": {"on_each_member's_sign": {"agree": 3, "disagree": 0}, "on_each_pair's_order": {"agree": 2, "disagree": 0, "too_close_to_tell": 1}, "mean_difference": -0.0567, "mean_absolute_difference_as_percent_of_the_mean_size": 6.0, "mean_absolute_difference_in_changes_between_members_as_percent_of_their_mean_size": 5.9}, "r²SCAN+rVV10 against HSE06": {"on_each_member's_sign": {"agree": 3, "disagree": 0}, "on_each_pair's_order": {"agree": 2, "disagree": 0, "too_close_to_tell": 1}, "mean_difference": 0.07, "mean_absolute_difference_as_percent_of_the_mean_size": 7.4, "mean_absolute_difference_in_changes_between_members_as_percent_of_their_mean_size": 11.8}, "rev-vdW-DF2 against HSE06": {"on_each_member's_sign": {"agree": 3, "disagree": 0}, "on_each_pair's_order": {"agree": 1, "disagree": 0, "too_close_to_tell": 2}, "mean_difference": 0.277, "mean_absolute_difference_as_percent_of_the_mean_size": 29.4, "mean_absolute_difference_in_changes_between_members_as_percent_of_their_mean_size": 23.5}}}, {"quantity": "the (0/-1) level, in eV above the middle of each method's own gap", "methods_and_checks": ["Plane-wave DFT, of single defects or pairs in free-standing monolayers, in cells of 72 to 252 sites at Γ, with no spin–orbit coupling. Each charge's lowest shape and spin was searched for, and charged cells are corrected to a lone defect. HSE06, r²SCAN+rVV10 and rev-vdW-DF2 are relaxed on their own lattices. The screened hybrid, whose exact exchange follows the sheet's screening, is a single point on HSE06's structure. X_Y is X on a site of Y, v a vacancy, ad an adatom and i an interstitial. The levels missed their lab check, by about 15% of the gap against 12 that were measured on substrates, and ordered those no better than chance. HSE06's type of doping was right in 24 of 26 cases. No formation energy was checked against a measurement."], "members": [{"member": "v_P in phosphorene", "note": "HSE06's gap is 1.60 eV.", "HSE06": 0.25, "screened hybrid": 0.27, "r²SCAN+rVV10": 0.26, "rev-vdW-DF2": 0.26}, {"member": "v_As in arsenene", "note": "HSE06's gap is 2.27 eV.", "HSE06": 0.58, "screened hybrid": 0.52, "r²SCAN+rVV10": 0.57, "rev-vdW-DF2": 0.65}, {"member": "v_Sb in antimonene", "note": "HSE06's gap is 1.80 eV. At the charge -1, r²SCAN+rVV10 has another shape or spin than HSE06, and rev-vdW-DF2 starts from that.", "HSE06": 0.57, "screened hybrid": 0.52, "r²SCAN+rVV10": 0.55, "rev-vdW-DF2": 0.51}], "agreement": {"margin": 0.1, "all methods": {"on_each_member's_sign": {"agree": 3, "disagree": 0}, "on_each_pair's_order": {"agree": 2, "disagree": 0, "too_close_to_tell": 1}}, "screened hybrid against HSE06": {"on_each_member's_sign": {"agree": 3, "disagree": 0}, "on_each_pair's_order": {"agree": 2, "disagree": 0, "too_close_to_tell": 1}, "mean_difference": -0.03, "mean_absolute_difference_as_percent_of_the_mean_size": 9.3, "mean_absolute_difference_in_changes_between_members_as_percent_of_their_mean_size": 24.2}, "r²SCAN+rVV10 against HSE06": {"on_each_member's_sign": {"agree": 3, "disagree": 0}, "on_each_pair's_order": {"agree": 2, "disagree": 0, "too_close_to_tell": 1}, "mean_difference": -0.00667, "mean_absolute_difference_as_percent_of_the_mean_size": 2.9, "mean_absolute_difference_in_changes_between_members_as_percent_of_their_mean_size": 9.1}, "rev-vdW-DF2 against HSE06": {"on_each_member's_sign": {"agree": 3, "disagree": 0}, "on_each_pair's_order": {"agree": 2, "disagree": 0, "too_close_to_tell": 1}, "mean_difference": 0.00667, "mean_absolute_difference_as_percent_of_the_mean_size": 10.0, "mean_absolute_difference_in_changes_between_members_as_percent_of_their_mean_size": 39.4}}}]}